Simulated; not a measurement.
{"formula": "C5H6CoO4", "space_group": "P2/c", "property": "orbital make-up of the electronic states", "method": {"name": "r²SCAN+rVV10, with Löwdin's projections of the states", "program": "our DFT code", "known_error": "In our tests on 61 crystals, our DFT code and VASP agreed within 0.05 eV on a centre and 1 point on a share nine times in ten, but another choice of orbitals often changes a share by 10 to 60% of itself, and typically moves a centre by 0.1 eV, or by 0.3 for an early metal's d and 0.7 for a metal's p."}, "notes": ["Our DFT code projects the states on free atoms' orbitals, made orthogonal by Löwdin's method, and our own script averages over energy, so counts and shares are approximate.", "A shell's centre is the mean energy of the middle 80% of its filled states, over all its element's atoms, and its marks are the means around their 10% and 90% points. Its count includes its share of the bonds, so a formally empty shell has one too.", "Energies are from the valence-band top, and states are counted down to −12 eV. A shell may have gaps between its marks, so its centre is a mean and needn't be a level. Weight in a distant band can pull a mark far out, and the centre too.", "The shares of the highest filled and the lowest empty state are means over any states that are degenerate with them. Those within 0.3 eV can differ, since a flatter band nearby can outweigh that state.", "The rest of the states lies in shells that aren't named, such as most elements' outer s, or in no orbital, as between the atoms. Most metals' empty p shells aren't projected on, so their neighbours' counts and shares take in part of that weight.", "The remaining notes are on the crystal's structure and ground state.", "Without a U, the gap in r²SCAN+rVV10 of a compound with moments on an open d shell can be several times too narrow.", "r²SCAN+rVV10 can choose the wrong magnetic order, or give one to a crystal that really has none."], "caution": "Some of these results are doubtful; see the notes after them.", "structure": {"cell": {"a": 13.595, "b": 4.726, "c": 9.074, "beta": 88.82}, "sites": [["Co", "4g", 0.2525, 0.0268, -0.0044], ["H", "4g", 0.0364, 0.3776, 0.1686], ["H", "4g", 0.0433, 0.1641, 0.9071], ["H", "4g", 0.1236, 0.4517, 0.8947], ["H", "4g", 0.386, 0.2596, 0.2391], ["H", "4g", 0.47, 0.246, 0.0931], ["H", "4g", 0.4586, 0.2803, 0.8247], ["C", "2e", 0, 0.5151, 0.25], ["C", "2f", 0.5, 0.58, 0.25], ["C", "4g", 0.0776, 0.3119, 0.8286], ["C", "4g", 0.1464, 0.1436, 0.7311], ["C", "4g", 0.3583, 0.448, 0.5707], ["C", "4g", 0.4296, 0.3947, 0.1645], ["O", "4g", 0.1348, 0.1365, 0.5932], ["O", "4g", 0.2175, 0.0088, 0.7872], ["O", "4g", 0.2878, 0.424, 0.0101], ["O", "4g", 0.3692, 0.1841, 0.5536]], "relaxed_in": "r²SCAN+rVV10", "starting_structure": "a measured one from the Crystallography Open Database"}, "values": {"filled_shells": {"Co 3d": {"electrons_per_atom": 7.2, "centre_eV": -1.78, "lower_mark_eV": -4.9, "upper_mark_eV": -0.1}, "H 1s": {"electrons_per_atom": 0.7, "centre_eV": -5.55, "lower_mark_eV": -10.0, "upper_mark_eV": -3.1}, "C 2p": {"electrons_per_atom": 2.5, "centre_eV": -5.81, "lower_mark_eV": -9.1, "upper_mark_eV": -3.1}, "O 2p": {"electrons_per_atom": 4.8, "centre_eV": -4.73, "lower_mark_eV": -8.6, "upper_mark_eV": -1.9}}, "shares_within_0.3_eV_of_the_valence_band_top_percent": {"Co 3d": 88, "O 2p": 9, "C 2p": 2, "the rest": 1}, "shares_within_0.3_eV_of_the_conduction_band_bottom_percent": {"Co 3d": 82, "O 2p": 9, "C 2p": 4, "H 1s": 1, "the rest": 4}, "shares_of_the_highest_filled_state_percent": {"Co 3d": 89, "O 2p": 8, "C 2p": 2, "the rest": 1}, "shares_of_the_lowest_empty_state_percent": {"Co 3d": 79, "O 2p": 9, "C 2p": 6, "H 1s": 2, "the rest": 4}}, "ground_state": {"method": "r²SCAN+rVV10", "program": "our DFT code", "energy_above_hull_meV_per_atom": 121, "magnetic_order": "antiferromagnetic"}, "notes_on_the_results": {"notes": ["What a shell has below the lowest energy that is counted, as in the 2s bands of N, O and F, is left out, so its count can be short. That limit may run through a band here, so the marks and centres of H 1s may depend on it.", "The remaining notes are on the crystal's structure and ground state.", "Its volume ends 7% smaller than in the measured structure from which it began."]}, "run_times": {"this_property": ["Our DFT code, r²SCAN+rVV10 single point with density of states (128 atoms, 3×3×3 k-mesh, 294-point k-mesh for the density of states, spin-polarised): 8.9 min on 16 vCPUs (AMD EPYC)."]}}